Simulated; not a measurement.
{"formula": "KLiRhCl6", "space_group": "P312", "property": "magnetic ground state among collinear orders", "method": {"name": "r²SCAN+rVV10", "program": "dft", "known_error": "On oxides and halides that come out as metals without a U in our tests, it told rightly whether a magnet has a net moment or is an antiferromagnet in 25 of 44, and gave moments to 32 of 38 that have no magnetic order. Its competing phases and elements may have used any of our builds. Put on one zero, their energies agreed within 0.13 meV per atom in nine of ten, but about one magnetic run in fifty ended in another state."}, "notes": ["The moments are spins alone, and a site's is that within a sphere whose radius is about 0.4 of its atom's shortest bond. That holds only a third to three quarters of a 4d or 5d ion's spin.", "Without a U, r²SCAN+rVV10 can turn an insulating oxide or halide with moments into a metal.", "r²SCAN+rVV10 can give a metal moments that are too large, or that the real one lacks, and can choose the wrong order."], "caution": "Some of these results are doubtful; see the notes after them.", "structure": {"cell": {"a": 6.248, "c": 6.82}, "sites": [["K", "1a", 0, 0, 0], ["Li", "1d", "1/3", "2/3", 0.5], ["Rh", "1f", "2/3", "1/3", 0.5], ["Cl", "6l", 0.3754, 0.0206, 0.302]], "relaxed_in": "r²SCAN+rVV10", "starting_structure": "a calculated one from the Alexandria database"}, "values": {"magnetic_order": "ferromagnetic", "kind_of_order_is_decided_in_this_method": false, "net_moment_μB_per_formula_unit": 1.0, "magnetisation_T": 0.051, "site_moments_μB": {"Rh": 0.53, "Cl": 0.05}, "spin_polarisation_at_fermi_level_percent": -100, "whole_band_gap_of_the_insulating_spin_eV": 2.26, "list_of_orders": [{"order": "spins opposed in none of the Rh–Rh pairs at 6.22 Å and all at 6.82 Å", "energy_meV_per_magnetic_atom": -0.1}, {"order": "parallel spins", "energy_meV_per_magnetic_atom": 0}, {"order": "spins opposed in half of the Rh–Rh pairs at 6.22 Å and none at 6.82 Å", "energy_meV_per_magnetic_atom": 5.4}, {"order": "spins opposed in all of the Rh–Rh pairs at 6.22 Å and all at 6.82 Å", "energy_meV_per_magnetic_atom": 6.5}]}, "ground_state": {"method": "r²SCAN+rVV10", "program": "dft", "energy_above_hull_meV_per_atom": 72}, "notes_on_the_results": {"notes": ["By their coarse meshes of k-points, the list's energies can be several meV off.", "The polarisation is averaged over about 0.1 eV, and is negative since it favours the minority spin.", "The magnetic order is undecided, since the lowest states are too close to rank with confidence. One of them has opposed spins and no net moment, and the values are for another.", "No state is clearly lower than this one, of those found from 12 collinear starts. The list's distances and energies, per Rh, are from rougher runs with fewer k-points, on one structure close to the final one. With the two compared states relaxed and with the full k-points, the best other state lies 0.1 meV per Rh lower. That is so slight that parallel spins are shown by convention. The list leaves out further states, from +7.6 up.", "Parallel spins gain 13.0 meV per Rh on leaving the crystal's symmetry, under which the electrons share a degenerate level's orbitals equally. That comes from filling some of those orbitals rather than others, together with the distortion, and mostly from the filling if the atoms hardly move.", "A distortion to a lower symmetry strains the crystal by up to 1.0% and shifts atoms by up to 0.06 Å, which is averaged out in the structure that is given. Before that averaging, Rh has 6 Cl (2 at 2.31, 2 at 2.32 and 2 at 2.34 Å).", "It is a half-metal, with its gap in the majority spin.", "The ground state leaves out spin–orbit coupling, which is strong on Rh, and can change or remove the moments, and with them the order and any gap."]}}